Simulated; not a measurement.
{"formula": "BaYSn", "space_group": "P4/nmm", "property": "Mössbauer parameters", "of": {"nucleus": "119Sn"}, "method": {"name": "r²SCAN", "program": "dft", "known_error": "In our tests its isomer shifts missed 27 measured ones by 0.12 mm/s on average, and its splittings were typically a quarter off, and too large for tin(II)."}, "notes": ["The parameters are for atoms at rest. Velocities are for the γ ray of 23.87 keV. The splitting has the sign of eQVzz, for the excited level's tabulated quadrupole moment Q of −132 mb (Stone, IAEA, INDC(NDS)-0833, 2021).", "The hyperfine field rests on the calculated magnetic order, leaves out its orbital and dipolar parts, and isn't given as a value. At Sb in Pd₂MnSb it was 15% too large (Phys. Rev. C 13, OSTI 7362589).", "The isomer shift is against CaSnO₃ or SnO₂, from the density at the nucleus by a straight line that is fitted to the measured shifts of 27 sites. How well it ranks similar crystals hasn't been tested.", "Spin–orbit coupling is left out, which can move the gradients at and beside Sn. In our tests it moved some heavy elements' by next to nothing, and Bi's in Bi₂Se₃ by over half.", "The gradients are those of the magnetic state, whose order, uneven filling of the orbitals or slight distortion can give a site a gradient or an asymmetry that the structure's symmetry forbids.", "The remaining notes are on the crystal's structure and ground state.", "r²SCAN can give a metal moments that are too large, or that the real one lacks, and can choose the wrong order."], "structure": {"origin_choice": 2, "cell": {"a": 5.035, "c": 8.936}, "sites": [["Ba", "2c", 0.25, 0.25, 0.3525], ["Y", "2a", 0.75, 0.25, 0], ["Sn", "2c", 0.25, 0.25, 0.7755]], "relaxed_in": "r²SCAN", "starting_structure": "a calculated one from the Alexandria database"}, "values": {"sites": {"Sn": {"isomer_shift_mm_per_s": 1.79, "quadrupole_splitting_mm_per_s": -0.26, "Vzz_1e21_V_per_m2": 3.16, "asymmetry": 0, "Vzz_axis": "along c", "contact_hyperfine_field_T": null}}}, "ground_state": {"method": "r²SCAN", "program": "dft", "energy_above_hull_meV_per_atom": 25, "magnetic_order": "antiferromagnetic"}, "notes_on_the_results": {"notes": ["At Sn the calculation gives a contact hyperfine field of size 5.5 T.", "By Löwdin's projections, Sn's valence shell holds 1.39 s and 3.39 p electrons, of which the p orbital along the axis of Vzz holds 1.13 electrons, and the two across it 1.13 each on average. These counts move charge from anions to cations, so they compare only between sites with like neighbours, and to about 0.03 electron. In our tests an imbalance of under 0.2 electron followed the gradient poorly. In a few test crystals an s electron was worth about +3.6 mm/s of shift, and a p electron −0.4."]}, "run_times": {"this_property": ["r²SCAN single point with electric field gradients, 2 runs (12 atoms, spin-polarised): 35 s (196 k-points) and 70 s (486 k-points) on 16 vCPUs (AMD EPYC).", "r²SCAN single point (12 atoms, 196 k-points, spin-polarised): 37 s on 16 vCPUs (AMD EPYC).", "Together these used 38 vCPU-minutes."]}}